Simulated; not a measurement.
{"stack_from_the_bottom_up": "MoSi2(110) | 3 atomic planes of Ta-terminated rock-salt TaN(111) | MoSi2(110)", "subject": "The electrical resistance and the adhesion of a thin crystalline layer between two conductors, as at the floor of a via in a chip's wiring.", "series": ["Conductors on both sides of 3 atomic planes of Ta-terminated rock-salt TaN(111) (what changes is the conductor, and with it the match of the lattices)", "Films of Ta-terminated rock-salt TaN(111) between two crystals of MoSi2(110) (what changes is the film's thickness)"], "method": {"structure": "Plane-wave PAW r²SCAN in our DFT code, at 0 K, with a smooth cutoff centred on 510 eV and no spin–orbit coupling. The slab has 111 atoms and 55 Å², with vacuum beyond it and a dipole correction. Its crystals share one plane lattice, at which each bulk was relaxed along the normal. Each lead's outer planes keep that bulk's spacing, and the upper ones move as one block. The rest was relaxed with 16 k-points in the plane and 0.2 eV of Gaussian smearing, without spin.", "search": "The learned potentials PET-MAD-XS and PET-MAD proposed forms, in 585 relaxations and short anneals. Those varied each crystal's translation and twin, and the number of each lead's atoms at its face (by whole formula units), which come from or go to its bulk. 2 of 2 independent searches ended within 0.01 J/m² of PET-MAD's lowest. r²SCAN relaxed 3 forms, and the lowest that kept both leads' crystals whole is given, whose start PET-MAD had put 0.04 J/m² over its own. The faces, their terminations and orientation, and the repeat were chosen, and not searched. The interfaces were kept sharp, so mixing and reaction weren't tried. A separate search, which let N move, follows the structure.", "resistance": "Landauer transmission at zero bias between two semi-infinite perfect crystals, from plane-wave PAW DFT in our DFT code, in r²SCAN, PBEsol and LAK (the meta-GGA of Lebeda, Aschebrock and Kümmel), all on one structure. The junction's potential comes from a slab of 201 atoms, with about 15 Å or more of each crystal, k-points that span 38 Å or more, a Gaussian smearing of 0.1 eV and no search for lower electronic states. Each crystal's potential comes from a bulk run of its own. The plane waves fade out smoothly around 510 eV in r²SCAN, 480 eV in PBEsol and 570 eV in LAK. The conductance per area, G, is averaged over the electrons' energies at 300 K, with the atoms at rest, and is summed over 100 inequivalent k-points in r²SCAN, on a fixed mesh of 14×14. With G₁ and G₂ the perfect crystals' ballistic conductances, the specific resistance is 1/G − (1/G₁ + 1/G₂)/2, a formula that takes the arriving electrons' directions to be randomised. 1 fΩ m² is 10⁻¹⁵ Ω m².", "adhesion": "The work of adhesion parts two materials. A bare lead is left with a perfect, pure face, for which any atoms come from or go to its bulk, and a film stays on its other side. The stack has the same layers from both ends, so only its upper side was parted. Each half keeps the stack's plane lattice, and was shaken and relaxed by r²SCAN, with no search for reconstructions. The energies are single points with 28 k-points and 0.15 eV of smearing, extrapolated to none, each with a search for lower electronic states, which tries other magnetic orders in r²SCAN only. PBEsol and RPBE use r²SCAN's structures, scaled evenly to their own mean volume of the two leads."}, "checks_and_errors": {"resistance": "This method missed its lab check. On sharp joins of 27 pairs of elemental metals, the main method differed from the resistances measured in cold, mostly sputtered multilayers by a factor of 1.8 on average, with 16 too high, and several off by over threefold. A magnet counted by a quarter of the sum of its two spins' resistances. Without the 4 pairs that mix most in those samples the mean factor was 1.6. Where two pairs' measurements differ by over 75%, it ordered them rightly 83% of the time. Through a layer of h-BN it was many orders of magnitude under the one measurement, whose transferred sheet may not have been in clean contact. We found no usable measurement for a conducting liner, a residue or a compound's join. As a second code, SIESTA with TBtrans repeated 88 of our smaller junctions in PBEsol, on the same structures and by the same formula. Of those, 53 had a liner or residue, and 81 were drawn at random. It gave no result on 2 more. It hadn't finished 2 more. Our DFT code's whole resistance differed from SIESTA's by a median 1.9%, and by at most 17%.", "adhesion": "Works of adhesion missed our lab check, on 12 similar pairs, nearly all with Cu. Clean cells at 0 K differed from the measurements, most of which were made hot, by 99% of their size on average (10 too high).", "our_tests_of_these_stacks": "In 12 stacks, longer leads with refined k-points moved the resistance by under 4%, but by 9% through graphene. In eight, denser k-points moved the work by under 1%. Relaxing 4 Å more of each lead moved the work by up to 3%, and the resistance by up to 4% in six joins and by 5, 9 and 21% through three crystalline films. In 11 such stacks drawn at random, a search of twice the effort from another seed found a form over 0.01 J/m² lower once, by 0.08 J/m². The match matters more: Mo(001) | TiN(001) | Mo(001) had about three times the resistance and twice the adhesion with Mo[100] along TiN[110], atom for atom, as with their cube axes aligned, at 8:9 cells. ", "limits": "The film has no vacancies or grain boundaries, and its atoms are at rest, so it lacks a real film's own resistivity, and its resistance needn't rise with its thickness. A real liner is often amorphous, off its formula or oxidised. A small repeat has no widely spaced misfit dislocations, and fixes the crystals' orientation and strain. The given work keeps TaN's Ta face ideal, both in the stack and bare, though the bare face is only a local minimum. "}, "layers_in_r²SCAN": {"lower MoSi2": {"crystal": "C11b", "surface_cells": 3, "principal_strains_in_the_plane_percent": [1.7, 1.6], "strain_along_the_normal_percent": -0.5}, "TaN": {"crystal": "rock salt", "surface_cells": 7, "principal_strains_in_the_plane_percent": [-3.1, -3.3], "height_from_its_lowest_atom_to_its_highest_A": 3.0, "mean_and_largest_distance_of_an_atom_from_its_crystal's_site_A": [0.09, 0.17], "least_angle_between_its_closest_rows_of_metal_or_Si_atoms_and_those_of_the_crystal_below_deg": 19}, "upper MoSi2": {"crystal": "C11b", "surface_cells": 3, "principal_strains_in_the_plane_percent": [1.7, 1.6], "strain_along_the_normal_percent": -0.5, "least_angle_between_its_closest_rows_of_metal_or_Si_atoms_and_those_of_the_crystal_below_deg": 19}, "atoms_added_to_the_lower_and_the_upper_lead's_perfect_face": [0, 0]}, "resistance": {"by_method": {"r²SCAN": {"specific_resistance_fOhm_m2": 17.6, "conductance_per_fOhm_m2": 0.03829, "perfect_crystal's_ballistic_conductance_per_fOhm_m2": 0.117, "percent_of_channels_reflected": 67.3, "change_in_the_resistance_on_every_other_k_point_percent": -5.4}, "PBEsol": {"specific_resistance_fOhm_m2": 16.0, "conductance_per_fOhm_m2": 0.04161, "perfect_crystal's_ballistic_conductance_per_fOhm_m2": 0.124, "percent_of_channels_reflected": 66.4, "change_in_the_resistance_on_every_other_k_point_percent": 5.9}, "LAK": {"specific_resistance_fOhm_m2": 19.1, "conductance_per_fOhm_m2": 0.03514, "perfect_crystal's_ballistic_conductance_per_fOhm_m2": 0.107, "percent_of_channels_reflected": 67.2, "change_in_the_resistance_on_every_other_k_point_percent": 2.7}}, "range_across_methods_as_percent_of_their_mean": 18.0, "what_it_adds_to_a_via_of_10_by_10_nm_in_r²SCAN_ohm": 176}, "adhesion": {"TaN | upper MoSi2": {"work_of_adhesion_J_m2": {"r²SCAN": 4.85, "PBEsol": 5.05, "RPBE": 4.24}, "work_functions_of_the_parted_faces_in_r²SCAN_eV": {"lower half": 5.12, "upper half": 4.15}}}, "the_last_work_in_two_codes_by_r²SCAN_on_the_relaxation's_k_points_J_m2": {"VASP": 4.87, "our DFT code": 4.86}, "with_copper_for_comparison": {"Cu(111) | 3 atomic planes of Ta-terminated rock-salt TaN(111) | Cu(111)": {"specific_resistance_fOhm_m2": {"r²SCAN": 0.995, "PBEsol": 1.0, "LAK": 0.983}, "work_of_adhesion_J_m2": {"r²SCAN": 4.01, "PBEsol": 4.2, "RPBE": 3.21}, "notes": ["These values are for the TaN's ideal Ta face. The lowest form that we found with N moved out from beneath such a face (1 N at the lower face, where each plane has 9 sites) is 0.08 J/m² higher in r²SCAN (2% of that interface's work)."]}}, "bonds_and_charges_in_r²SCAN": {"lower MoSi2 | TaN": {"spacing_of_the_two_first_layers_A": 2.33, "their_ranges_of_heights_A": [0.47, 0.21], "pairs_of_the_two_materials": {"Si-N": {"shortest_A": 3.62}, "Si-Ta": {"shortest_A": 2.48, "within_3.07_A": {"per_nm2": 23.7, "mean_A": 2.75}}, "Mo-N": {"shortest_A": 3.81}, "Mo-Ta": {"shortest_A": 2.67, "within_3.48_A": {"per_nm2": 16.4, "mean_A": 3.07}}}, "atoms_at_the_interface": {"lower MoSi2": {"Si": {"atoms": 6, "mean_bader_charge_e": -0.34}, "Mo": {"atoms": 3, "mean_bader_charge_e": 0.01}}, "TaN": {"Ta": {"atoms": 7, "mean_bader_charge_e": 1.16}}}}, "TaN | upper MoSi2": {"spacing_of_the_two_first_layers_A": 2.32, "their_ranges_of_heights_A": [0.25, 0.48], "pairs_of_the_two_materials": {"N-Si": {"shortest_A": 3.68}, "N-Mo": {"shortest_A": 3.73}, "Ta-Si": {"shortest_A": 2.47, "within_3.07_A": {"per_nm2": 23.7, "mean_A": 2.76}}, "Ta-Mo": {"shortest_A": 2.66, "within_3.48_A": {"per_nm2": 16.4, "mean_A": 3.05}}}, "atoms_at_the_interface": {"TaN": {"Ta": {"atoms": 7, "mean_bader_charge_e": 1.18}}, "upper MoSi2": {"Mo": {"atoms": 3, "mean_bader_charge_e": 0.01}, "Si": {"atoms": 6, "mean_bader_charge_e": -0.35}}}}, "the leads' deeper relaxed planes": {"lower MoSi2": {"Si": {"atoms": 12, "mean_bader_charge_e": -0.1}, "Mo": {"atoms": 6, "mean_bader_charge_e": 0.2}}, "upper MoSi2": {"Mo": {"atoms": 6, "mean_bader_charge_e": 0.2}, "Si": {"atoms": 12, "mean_bader_charge_e": -0.1}}}, "net_bader_charge_e_per_nm2": {"lower MoSi2": -3.6, "TaN": 7.3, "upper MoSi2": -3.7}}, "notes": ["These values are for the TaN's ideal Ta face. The lowest form that we found with N moved out from beneath such a face (1 N at the upper face, where each plane has 7 sites) is 0.21 J/m² higher in r²SCAN (4% of that interface's work).", "In r²SCAN, PBEsol and LAK: a crystal has few channels. "], "structure": {"about": "The relaxed slab. Its first 18 atoms and its next 18 are perfect crystal, which the lower and the upper lead continue.", "cell_A": [[7.9539, 0.0, 0.0], [-3.977, 6.9025, 0.0], [0.0, 0.0, 39.0]], "atoms_A": [["Si", -1.305, 2.301, 8.752], ["Si", 2.672, 0.0, 8.752], ["Si", 2.672, 4.602, 8.752], ["Si", 5.282, 4.602, 8.752], ["Si", 1.305, 2.301, 8.752], ["Si", 5.282, 0.0, 8.752], ["Mo", 3.977, 2.301, 8.752], ["Mo", 0.0, 0.0, 8.752], ["Mo", 0.0, 4.602, 8.752], ["Si", -1.305, 4.602, 6.5], ["Si", 2.672, 2.301, 6.5], ["Si", 6.649, 0.0, 6.5], ["Si", 1.305, 0.0, 6.5], ["Si", 1.305, 4.602, 6.5], ["Si", 5.282, 2.301, 6.5], ["Mo", 3.977, 4.602, 6.5], ["Mo", 0.0, 2.301, 6.5], ["Mo", 3.977, 0.0, 6.5], ["Mo", 5.097, 0.994, 29.624], ["Mo", 1.12, 3.295, 29.624], ["Mo", -2.857, 5.596, 29.624], ["Si", -0.185, 5.596, 29.624], ["Si", -0.185, 0.994, 29.624], ["Si", 3.792, 3.295, 29.624], ["Si", 2.425, 0.994, 29.624], ["Si", -1.552, 3.295, 29.624], ["Si", 2.425, 5.596, 29.624], ["Mo", 5.097, 3.295, 31.876], ["Mo", 1.12, 5.596, 31.876], ["Mo", 1.12, 0.994, 31.876], ["Si", 3.792, 0.994, 31.876], ["Si", -0.185, 3.295, 31.876], ["Si", 3.792, 5.596, 31.876], ["Si", 2.425, 3.295, 31.876], ["Si", -1.552, 5.596, 31.876], ["Si", 6.402, 0.994, 31.876], ["Si", 2.716, 2.155, 15.549], ["Si", 6.698, 0.142, 15.544], ["Si", -1.407, 4.624, 15.541], ["Si", 1.294, 4.596, 15.603], ["Si", 5.334, 2.323, 15.222], ["Si", -2.669, 6.895, 15.689], ["Mo", -0.027, 2.375, 15.462], ["Mo", 0.053, 6.871, 15.469], ["Mo", 3.935, 4.557, 15.471], ["Si", 2.65, 4.603, 13.283], ["Si", -1.277, 2.318, 13.183], ["Si", -1.319, 6.885, 13.283], ["Si", 5.301, -0.004, 13.252], ["Si", 5.276, 4.612, 13.259], ["Si", 1.321, 2.296, 13.279], ["Mo", 0.008, 4.613, 13.248], ["Mo", 3.952, 2.286, 13.222], ["Mo", 0.002, 0.002, 13.275], ["Si", 6.653, -0.006, 11.013], ["Si", -1.306, 4.607, 11.008], ["Si", 2.658, 2.302, 10.987], ["Si", 5.28, 2.298, 10.988], ["Si", 1.307, -0.003, 11.01], ["Si", 1.309, 4.608, 11.014], ["Mo", 3.976, 0.003, 10.997], ["Mo", 3.975, 4.601, 10.998], ["Mo", 0.007, 2.299, 10.991], ["Ta", 2.372, 3.306, 17.804], ["Ta", -0.386, 4.311, 17.88], ["Ta", 4.776, 5.288, 17.893], ["Ta", 1.903, 6.191, 17.785], ["Ta", 2.996, 0.393, 17.916], ["Ta", 0.158, 1.245, 17.871], ["Ta", 5.24, 2.335, 17.704], ["N", 3.027, 4.967, 19.151], ["N", 0.132, 5.956, 19.208], ["N", -2.653, 6.884, 19.305], ["N", 6.391, 0.993, 19.115], ["N", 3.637, 2.018, 19.15], ["N", 0.692, 2.89, 19.184], ["N", -2.078, 3.955, 19.222], ["Ta", 4.148, 3.7, 20.464], ["Ta", 1.247, 4.568, 20.453], ["Ta", -1.546, 5.595, 20.7], ["Ta", 3.529, 6.623, 20.593], ["Ta", 4.769, 0.682, 20.538], ["Ta", 1.96, 1.635, 20.497], ["Ta", -0.988, 2.568, 20.569], ["Mo", 1.079, 0.927, 22.901], ["Mo", 5.168, 3.271, 22.895], ["Mo", 1.093, 5.664, 22.906], ["Si", 3.844, 5.445, 22.829], ["Si", 3.677, 1.005, 22.828], ["Si", -0.135, 3.452, 22.803], ["Si", 6.393, 0.983, 22.791], ["Si", 2.414, 3.302, 22.694], ["Si", -1.499, 5.614, 23.174], ["Mo", 1.12, 3.289, 25.088], ["Mo", -2.885, 5.586, 25.156], ["Mo", 5.102, 1.007, 25.115], ["Si", -0.206, 0.995, 25.107], ["Si", 3.778, 3.279, 25.096], ["Si", -0.15, 5.611, 25.191], ["Si", -1.535, 3.29, 25.127], ["Si", 2.444, 5.588, 25.095], ["Si", 2.421, 1.006, 25.121], ["Mo", 1.127, 5.592, 27.376], ["Mo", 1.119, 0.995, 27.376], ["Mo", 5.096, 3.297, 27.373], ["Si", -0.181, 3.288, 27.367], ["Si", 3.779, 5.596, 27.395], ["Si", 3.792, 0.999, 27.371], ["Si", -1.554, 5.594, 27.389], ["Si", 6.405, 1.001, 27.364], ["Si", 2.427, 3.292, 27.368]]}, "forms_with_N_moved_into_an_interface": {"method": "A separate search moved N from the plane just beneath either Ta face into the interface, and left vacancies. An N counts as moved if it ends beyond the outer Ta plane's mean height. In 270 relaxations, the learned potentials PET-MAD-XS and PET-MAD varied how many moved, their places and the crystals' translation. r²SCAN relaxed their lowest form for 2 counts of moved N. The share between the two faces is the potentials' choice, and an energy covers both. N wasn't taken from deeper planes or dissolved in a neighbour, so a lower form may well exist, and no barrier was calculated. The single points, transmissions and partings are made as for the given form, and the last two only where this one is lower.", "r²SCAN_energy_over_the_lowest_ideal_form_on_the_relaxations'_k_points_J_m2": {"0 N at the lower face and 1 at the upper": 0.21, "1 N at the lower face and 1 at the upper": 0.51}, "the_lowest": {"form": "At TaN | upper MoSi2, 1 N, for a plane's 7, lies 1.0 Å beyond the mean height of the TaN's outer Ta plane, and 1.9 Å from the nearest atom (Si) of the other material.", "single_point_energy_over_the_given_form_J_m2": {"r²SCAN": 0.21, "PBEsol": 0.11, "RPBE": 0.13}}}, "run_times": ["r²SCAN relaxation of a bulk crystal, in our DFT code (3 atoms): 16 s on 16 vCPUs (AMD EPYC).", "r²SCAN relaxation of a bulk crystal, in our DFT code (2 atoms): 6 s on 8 vCPUs (AMD EPYC).", "r²SCAN relaxation of the bulk crystals on their common plane lattice, in our DFT code (2 atoms): 120 s on 16 vCPUs (AMD EPYC).", "search for the stack's forms with the learned potentials PET-MAD-XS and PET-MAD, 2 runs (111 atoms): 643 to 690 s each on 16 vCPUs (AMD EPYC, Intel Xeon).", "r²SCAN relaxation of the stack, in our DFT code, 3 runs (111 atoms): 382 to 1,054 s each on 16 vCPUs (AMD EPYC, Intel Xeon).", "r²SCAN single point, in our DFT code (111 atoms): 708 s on 32 vCPUs (AMD EPYC).", "r²SCAN relaxation of one of the parted halves, in our DFT code, 2 runs (45 to 66 atoms): 84 to 235 s each on 16 vCPUs (Intel Xeon).", "r²SCAN single point, in our DFT code, 2 runs (45 to 66 atoms): 355 to 1,170 s each on 16 vCPUs (AMD EPYC, Intel Xeon).", "PBEsol relaxation of a bulk crystal, in our DFT code (3 atoms): 18 s on 16 vCPUs (AMD EPYC).", "PBEsol single point, in our DFT code, 2 runs (45 to 66 atoms): 146 to 698 s each on 16 vCPUs (AMD EPYC, Intel Xeon).", "RPBE relaxation of a bulk crystal, in our DFT code (3 atoms): 26 s on 16 vCPUs (AMD EPYC).", "RPBE single point, in our DFT code, 2 runs (45 to 66 atoms): 433 to 853 s each on 16 vCPUs (Intel Xeon).", "PBEsol single point, in our DFT code, 2 runs (111 atoms): 29 to 30 s each on one H100.", "RPBE single point, in our DFT code, 2 runs (111 atoms): 29 to 36 s each on one H100.", "r²SCAN transmission in our DFT code (201 atoms): 83 s on one H100.", "PBEsol transmission in our DFT code (201 atoms): 68 s on one H100.", "LAK transmission in our DFT code (201 atoms): 88 s on one H100.", "search for forms with N moved into an interface with the learned potentials PET-MAD-XS and PET-MAD (111 atoms): 374 s on 16 vCPUs (Intel Xeon).", "r²SCAN relaxation of the stack, in our DFT code, 2 runs (111 atoms): 27 to 28 s each on one H100.", "r²SCAN single point, in our DFT code (111 atoms): 57 s on one H100."]}